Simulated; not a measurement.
{"formula": "C6H6CdN8O4", "space_group": "C2/c", "property": "surface energy and band edges", "of": {"face": "(0 0 1)", "termination": "O (out of CO2N2), with CON2 (out of CO2N2) at 1.02 Å, H at 1.71 Å, CNH at 1.96 Å, NH at 2.19 Å, CdC2 at 2.62 Å, NH at 3.05 Å, CNH at 3.29 Å, H at 3.53 Å and CO2N2 at 4.22 Å beneath it as cut"}, "method": {"name": "r²SCAN+rVV10 on a slab, with HSE06 for the band edges that are marked so", "program": "dft", "known_error": "In our tests on ten faces, ionisation energies were on average 0.4 eV off in HSE06 and 0.8 in r²SCAN, and up to 1.1 and 1.7 too low (MgO), and seven faces' affinities 0.3 and 0.4 eV off on average, and up to 0.9 and 1.2; the surface energy is untested."}, "notes": ["The band edges are the crystal's own, and leave out the face's states in the gap.", "The cut isn't flat, but goes round some atoms.", "The cut breaks 3.2 Cd–O (2.27 Å) bonds per nm², for the two new faces together.", "The slab is bare and stoichiometric. A learned potential (PET-OMat) chose its cut and starting positions, from which r²SCAN+rVV10 relaxed it, with its middle held. A reconstruction may have been missed.", "The remaining notes are on the crystal's structure and ground state.", "The gap in r²SCAN+rVV10 is typically 20 to 30% too narrow, by our tests."], "caution": "Some of these results are doubtful; see the notes after them.", "values": {"surface_energy_J_per_m2": 0.35, "ionisation_energy_eV": 7.77, "electron_affinity_eV": 3.32, "ionisation_energy_hse06_eV": 8.56, "electron_affinity_hse06_eV": 2.79, "gap_at_face_eV": 3.75, "filled_surface_states_above_valence_top_eV": 0.7, "tensile_surface_stress_averaged_over_directions_N_per_m": -0.2, "outer_atoms_move_out_from_slab_middle_A": {"O": -1.19}}, "structure": {"cell": {"a": 14.634, "b": 8.61, "c": 9.43, "beta": 117.33}, "sites": [["Cd", "4e", 0, 0.0374, 0.25], ["C", "8f", 0.0334, 0.2341, 0.5482], ["C", "8f", 0.0882, 0.3557, 0.6789], ["C", "8f", 0.2241, 0.106, 0.245], ["O", "8f", 0.0337, 0.1541, 0.9377], ["O", "8f", 0.0573, 0.2278, 0.4369], ["N", "8f", 0.1629, 0.4736, 0.055], ["N", "8f", 0.1747, 0.0231, 0.3056], ["N", "8f", 0.1757, 0.4241, 0.6702], ["N", "8f", 0.2469, 0.0576, 0.9297], ["H", "8f", 0.0332, 0.4481, 0.6629], ["H", "8f", 0.1138, 0.3044, 0.7967], ["H", "8f", 0.1898, 0.1795, 0.141]], "relaxed_in": "r²SCAN+rVV10", "starting_structure": "a measured one from the Crystallography Open Database", "slab": {"atoms": 150, "thickness_A": 25.1, "surface_cell": {"a": 8.49, "b": 8.49, "gamma": 119.1}}}, "ground_state": {"method": "r²SCAN+rVV10", "program": "dft", "energy_above_hull_meV_per_atom": 278, "magnetic_order": "none"}, "notes_on_the_results": {"notes": ["Relaxing moves O atoms by up to 1.7 Å, so the values are of a face that has rearranged, and may no longer end as it was cut."]}, "run_times": {"this_property": ["The learned potential PET-OMat, first guess at the structure, which DFT may not use (50 atoms): 26 s on 4 vCPUs (AMD EPYC).", "The learned potential PET-OMat, screening and relaxations of candidate slabs, 4 runs: from 5.7 min (at most 128 atoms, 1 face) to 20 min (at most 200 atoms, 7 faces) on 16 vCPUs (AMD EPYC), summing to 39 min.", "r²SCAN+rVV10 relaxation in a fixed cell, 4 runs (4 k-points, cell with vacuum): from 59 s (150 atoms, 9 steps) to 2.1 min (100 atoms, 28 steps) on 16 vCPUs (AMD EPYC), summing to 5.7 min.", "r²SCAN+rVV10 single point, 8 runs: from 9 s (50 atoms, 36 k-points) to 42 s (150 atoms, 9 k-points, cell with vacuum) on 16 vCPUs (AMD EPYC), summing to 2.9 min.", "r²SCAN+rVV10 single point with band energies, 2 runs: 9 s (50 atoms, 16 k-points, bands at 1 k-point) and 82 s (150 atoms, 9 k-points, bands at 20 k-points, cell with vacuum) on 16 vCPUs (AMD EPYC).", "HSE06 single point with band energies (50 atoms, 16 k-points, bands at 4 k-points): 33 s on 16 vCPUs (AMD EPYC).", "HSE06 single point (100 atoms, 4 k-points, cell with vacuum): 78 s on 16 vCPUs (AMD EPYC).", "Together these used 14 vCPU-hours.", "These runs were for 3 cuts of its faces together."]}}